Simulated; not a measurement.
{"formula": "ScPO4", "space_group": "I4_1/amd", "property": "point defect", "of": {"defect": "S on O's site"}, "method": {"name": "DD-RSH-CAM supercell at one k-point, with the atoms held where r²SCAN left them after a search in PBEsol, and corrected for its size", "program": "VASP 6.6.1, with our DFT code for the band gap and the permittivities, and pydefect 0.10.1 for the correction"}, "notes": ["Charges from +4 to −2 were calculated, in a supercell of 96 atoms whose images lie 11.0 Å apart. There, at one mean-value k-point, away from Γ, VASP relaxed 25 defect structures with PBEsol, and then, with r²SCAN, the best at each charge that the defect held. A relaxation stops, often at its first step in the second functional, once it is predicted to gain under 4 meV more in the first or 8 meV in the second, and that gain is counted. One that runs out of steps may have up to 50 meV left. The size correction (after Kumagai and Oba) uses a static permittivity of 10.2 to 12.7 by axis.", "No charge more positive than +4 was calculated, though it may reach one, so a level may be missing. An electron that might trap itself beside it wasn't sought. Only the nearest neighbours are listed, so longer bonds may be left out.", "The remaining notes are on the crystal's structure and ground state.", "The gap in r²SCAN is typically 20 to 30% too narrow, by our tests."], "caution": "Some of these results are doubtful; see the notes after them.", "values": {"host_band_gap_eV": 8.87, "stable_charges": null, "transition_levels": [{"charges": "+4/+2", "above_valence_band_eV": 1.6, "below_conduction_band_eV": 7.27}, {"charges": "+2/0", "above_valence_band_eV": 2.83, "below_conduction_band_eV": 6.05}, {"charges": "0/-2", "above_valence_band_eV": null, "below_conduction_band_eV": null}]}, "structure": {"origin_choice": 2, "cell": {"a": 6.591, "c": 5.793}, "sites": [["Sc", "4a", 0, 0.75, 0.125], ["P", "4b", 0, 0.25, 0.375], ["O", "16h", 0, 0.0698, 0.2065]], "relaxed_in": "r²SCAN", "starting_structure": "a measured one from the Crystallography Open Database"}, "ground_state": {"method": "r²SCAN", "program": "our DFT code", "energy_above_hull_meV_per_atom": 0, "magnetic_order": "none"}, "notes_on_the_results": {"notes": ["VASP then ran DD-RSH-CAM on seven of the defect's structures and on the perfect cell, with the atoms held. Those are the states that were stable in r²SCAN or might become so, and the hybrid hasn't tested any other charge. The valence-band top is the perfect cell's highest level, moved by r²SCAN's step from its k-point to the true top, and the gap of 8.9 eV is DD-RSH-CAM's by our DFT code. DD-RSH-CAM's share of exact exchange falls from 100% at short range to 28% at long range, which is the inverse of the crystal's electronic permittivity, and is half way between at 0.3 Å.", "The study in r²SCAN has these doubts. At a charge of −2, but for the move of the conduction-band bottom to HSE06's, electrons are bound hardly more deeply than in the perfect crystal, if at all, and may lie on the host. So that charge isn't counted. Whether a charge more negative than 0 is stable isn't known, since that turns on an energy that this method can't give. The hybrid ran only on its structures, so a level beside a charge of −2 isn't settled here either.", "As the Fermi level rises through the gap, the defect's charge seems to go from +4 to +2, then 0, then −2. (+4/+2) lies 1.60 eV above the valence-band top and 7.27 eV below the conduction-band bottom. It takes more than one electron at once (negative U), and there the charge +3 lies 0.69 eV higher. (+2/0) lies 2.83 eV above the valence-band top and 6.05 eV below the conduction-band bottom. It takes more than one electron at once (negative U), and there the charge +1 lies 0.13 eV higher. (0/−2) isn't settled, and came out 7.44 eV above the valence-band top and 1.43 eV below the conduction-band bottom. It takes more than one electron at once (negative U), and there the charge −1 lies 0.92 eV higher.", "Counting from the valence-band top, the study from r²SCAN's energies, in HSE06's gap of 6.7 eV, has (+4/+2) at 0.49 eV; (+2/+1) at 1.61 eV; (+1/0) at 1.65 eV; (0/−2) at 5.90 eV. That puts (+4/+2) 6.20 eV, (+2/+1) 5.08 eV, (+1/0) 5.04 eV and (0/−2) 0.80 eV below HSE06's conduction-band bottom. Not all of that study's levels are settled.", "At a charge of 0, it has 1 P at 1.94 Å and 2 Sc at 2.34 to 2.43 Å, where O had 1 P at 1.54 Å and 2 Sc at 2.16 to 2.26 Å. At a charge of −2, it has 2 Sc at 2.33 to 2.39 Å, 1 P at 2.43 Å and 4 O at 2.58 to 2.82 Å, where O had 1 P at 1.54 Å, 2 Sc at 2.16 to 2.26 Å and 4 O at 2.38 to 2.58 Å, and one P atom has moved 1.0 Å away from the defect's site. At a charge of +2, it has 1 O at 1.69 Å, where O had 1 P at 1.54 Å and 2 Sc at 2.16 to 2.26 Å (of which 2 Sc are now 2.53 to 2.61 Å away and 1 P is now 2.06 Å away), and lies 0.8 Å off the site. At a charge of +4, it has 2 O at 1.64 Å, where O had 1 P at 1.54 Å and 2 Sc at 2.16 to 2.26 Å (of which 2 Sc are now 2.61 to 3.20 Å away and 1 P is now 2.27 Å away), and lies 1.3 Å off the site.", "At a charge of +4, DD-RSH-CAM leaves a force of 2.0 eV/Å, net of any in the perfect cell, on an atom, so that state might gain up to some tenths of an eV by relaxing.", "In the study in r²SCAN, the last hole at a charge of +4 is bound hardly more deeply, if at all, than one that traps itself in the perfect crystal, which gains 0.40 eV with its self-interaction avoided. So it may belong or pass to the host, and that charge may not be stable. In our tests on nine oxides of Zn, Cd or main-group metals, DD-RSH-CAM's gap was always wider than the measured one, by 0.7 eV on average. So this gap may be too wide, and levels may lie nearer one edge or both than is given."], "on_the_method": {"known_error": "This sort of defect wasn't checked systematically, but donors' levels deeper than 0.1 eV were 0.4 eV from measured ones on average, and anion vacancies' 0.2 eV."}}, "run_times": {"this_property": ["Our DFT code, r²SCAN DFPT permittivity and Born charges with their ground state (12 atoms, 72 k-points, further k-points of its own for the field's response): 6 s on 4 vCPUs (AMD EPYC).", "Our DFT code, RPA@r²SCAN dielectric matrix at one q-point with its ground state (12 atoms, 4 k-points, 1,130 empty bands, 150 eV screening cutoff): 18 s on 16 vCPUs (Intel Xeon).", "Our DFT code, DD-RSH-CAM single point (12 atoms, 45 k-points): 11 s on 16 vCPUs (Intel Xeon 6975P-C).", "Our DFT code, DD-RSH-CAM's screened stand-in single point with band energies (12 atoms, 45 k-points, bands at 3 k-points): 22 s on 16 vCPUs (Intel Xeon).", "Our DFT code, r²SCAN single point (12 atoms, 72 k-points): 6 s on 4 vCPUs (Intel Xeon Platinum 8375C).", "Our DFT code, HSE06 single point with band energies (12 atoms, 45 k-points, bands at 3 k-points): 20 s on 16 vCPUs (AMD EPYC).", "Our DFT code, r²SCAN single point with band energies (12 atoms, 192 k-points, bands at 4 k-points): 6 s on 4 vCPUs (AMD EPYC).", "Our DFT code, r²SCAN DFPT Γ-point phonons, permittivity and Born charges with their ground state (12 atoms, 72 k-points, further k-points of its own for the field's response): 12 s on 16 vCPUs (Intel Xeon).", "pydefect, finite-size charge corrections, 33 runs: 2 to 4 s each on 4 vCPUs, summing to 88 s.", "Its runs, timed or not, include those on the perfect crystal, and the semilocal search for the defect's structures."]}}